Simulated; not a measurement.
{"formula": "Cs3LaPm2Te6", "space_group": "C2/m", "property": "band gap", "method": {"name": "HSE06, without phonons or spin–orbit coupling, but for the values that name the coupling", "program": "our DFT code", "known_error": "In our tests on six semiconductors with 4f electrons in the core, HSE06's gap was narrower than the measured one, mostly an edge of absorption, by 0.35 eV on average and by up to 0.6."}, "notes": ["HSE06's band edges were sought on its k-mesh, at points where the ground state's bands lie at or near their edges, and where its own levels pointed to a narrower gap. So a place that symmetry doesn't fix is usually taken from those bands, and is only rough.", "Real 4f levels can lie within the gap, and absorb light below it.", "Coordinates of k are in the reciprocal axes of the conventional cell.", "The remaining notes are on the crystal's structure and ground state.", "Pm is calculated as trivalent, with its 4f electrons held in the core, so their moment and levels are left out. Its PAW file is pslibrary's, regenerated with an added f projector that was set by agreement with VASP.", "The ground state's values with spin–orbit coupling are our DFT code's without it, plus the changes that VASP finds in r²SCAN, since our DFT code can't add it with our PAW files that hold 4f electrons in the core."], "caution": "The crystal's structure or ground state is in some doubt; see the notes after the results.", "structure": {"cell": {"a": 8.035, "b": 13.918, "c": 9.266, "beta": 106.8}, "sites": [["Cs", "2a", 0, 0, 0], ["Cs", "4g", 0, 0.3351, 0], ["La", "2d", 0, 0.5, 0.5], ["Pm", "4h", 0, 0.1669, 0.5], ["Te", "4i", 0.2264, 0, 0.6963], ["Te", "8j", 0.2353, 0.3305, 0.6971]], "relaxed_in": "r²SCAN+rVV10", "starting_structure": "a calculated one from the Alexandria database"}, "values": {"band_gap_eV": 1.99, "gap_type": "indirect", "valence_top_at": "Γ", "conduction_bottom_at": "zone-boundary point k = (0, 1, 0)", "least_direct_gap_eV": 2.47, "least_direct_gap_at": "near k = (0.5, 0.33, −0.45)", "band_gap_with_spin_orbit_eV": 1.71, "least_direct_gap_with_spin_orbit_eV": 2.35}, "ground_state": {"method": "r²SCAN+rVV10", "program": "our DFT code", "energy_above_hull_meV_per_atom": 1, "band_gap_eV": 1.64, "band_gap_with_spin_orbit_eV": 1.36, "magnetic_order_without_4f_moments": "none"}, "notes_on_the_results": {"notes": ["The gap with spin–orbit coupling is HSE06's, less the 0.28 eV that the coupling takes from the gap in VASP's r²SCAN on this structure. That is only an estimate, and may be too wide, since VASP's band edges weren't searched for. The least direct gap with it is estimated in the same way. The coupling can't be added in our DFT code, since our PAW files with 4f electrons in the core are only scalar-relativistic.", "The remaining notes are on the crystal's structure and ground state.", "The ground state's band edges weren't searched for again with spin–orbit coupling, so its gap with that may be too wide."]}, "run_times": {"this_property": ["Our DFT code, HSE06 single point with band energies (12 atoms, 3×3×3 k-mesh, bands at 7 k-points): 11 min on 16 vCPUs (Intel Xeon)."]}}